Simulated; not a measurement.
{"formula": "NaYbP2O7", "space_group": "P2_1/c", "property": "refractive index and optical absorption", "method": {"name": "r²SCAN by independent particles, moved to HSE06's gap, without excitons, local fields, phonons or spin–orbit coupling", "program": "dft", "known_error": "We have no test on compounds of ytterbium, and in our tests on 54 other crystals with direct gaps over 1.2 eV, it missed the refractive index measured below the gap by 3% on average."}, "notes": ["Spin–orbit coupling, which is left out, splits a partly filled f shell, and may change the gap and this spectrum markedly.", "The onsets share the error of HSE06's gap. We have no test on such magnets, and in our tests on 44 magnetic insulators of 3d metals HSE06 missed the measured gap by 0.7 eV on average.", "Coordinates of k are in the reciprocal axes of the conventional cell.", "The remaining notes are on the crystal's structure and ground state.", "r²SCAN binds trivalent Yb too weakly, by about 0.6 eV for each Yb atom beyond its usual error, and divalent YbCl₂ by 0.4, in our tests against measurement. It also puts Yb's filled 4f levels too high, which narrows the gap of a compound of divalent Yb or closes it.", "Beside the open 4f shell of trivalent Ce, Eu or Yb, the gap in r²SCAN usually opens at the 4f levels, and was 4 to 8 times too narrow in our tests on five oxides.", "With spin–orbit coupling a gap in r²SCAN is usually too narrow, so it needn't be nearer the real one than the gap without.", "r²SCAN can choose the wrong magnetic order, or give one to a crystal that really has none."], "caution": "Some of these results are doubtful; see the notes after them.", "values": {"refractive_index_at_long_wavelengths": 1.52, "electronic_permittivity": 2.32, "refractive_index_at_589_nm": 1.53, "refractive_index_at_589_nm_by_polarisation": {"along c": 1.53, "along b": 1.54, "perpendicular to the bc plane": 1.54}, "birefringence_at_long_wavelengths": 0.01, "birefringence_at_589_nm": 0.011, "abbe_number": 88, "onset_of_direct_absorption_at_1_per_μm_eV": 5.05, "onset_above_band_gap_eV": 0.04, "onset_of_direct_absorption_at_10_per_μm_eV": 11.34, "direct_absorption_at_589_nm_per_μm": 0, "efficiency_of_an_ideal_solar_cell_0.5_μm_thick_by_direct_absorption_percent": 0.0}, "structure": {"cell": {"a": 9.04, "b": 5.336, "c": 13.922, "beta": 116.39}, "sites": [["Na", "4e", 0.0548, 0.225, 0.1939], ["Yb", "4e", 0.2456, 0.237, 0.9766], ["P", "4e", 0.188, 0.7177, 0.118], ["P", "4e", 0.3168, 0.7497, 0.8467], ["O", "4e", 0.0285, 0.7019, 0.621], ["O", "4e", 0.1893, 0.063, 0.5976], ["O", "4e", 0.2098, 0.5336, 0.8528], ["O", "4e", 0.2311, 0.6289, 0.543], ["O", "4e", 0.2297, 0.5016, 0.3397], ["O", "4e", 0.3314, 0.7208, 0.7362], ["O", "4e", 0.4912, 0.738, 0.9336]], "relaxed_in": "r²SCAN", "starting_structure": "a measured one from the Crystallography Open Database"}, "ground_state": {"method": "r²SCAN", "program": "dft", "energy_above_hull_meV_per_atom": 4, "magnetic_order": "ferromagnetic", "kind_of_order_is_decided_in_this_method": false}, "notes_on_the_results": {"notes": ["The shift to HSE06's gap, of 3.96 eV, is probably set by d or f levels. It would then be false for the other transitions, and this spectrum far from the real one.", "Every transition is moved up by 3.96 eV, which makes the least direct gap 5.02 eV, as in HSE06. That is also its band gap, to within 0.02 eV.", "The transition across r²SCAN's least direct gap, at a point near k = (0.21, 0.29, 0.07), is forbidden or nearly so: its Kane energy 2|p|²/m is under 0.01 eV. No transition at that point up to 3.0 eV higher has a mean Kane energy of 1 eV.", "The polarisations' onsets lie close together: their spread, from where one reaches 1 per μm to where all do, is 0.04 eV.", "Up to 12 eV, the mean ε₂, smoothed by 0.1 eV, has a peak of 0.42 at 5.7 eV.", "The shift exceeds the gap that it corrects, so the strength of the absorption near the edge is uncertain. Where that absorption is strong, the index is uncertain too, even at long wavelengths. In a magnet one shift for all transitions is crude, and those within an ion's own shell, which colour many such crystals, are missing. r²SCAN misplaces the f levels of Yb, so the transitions from or to them are unreliable.", "The remaining notes are on the crystal's structure and ground state.", "The magnetic order is undecided, since the lowest states are too close to rank with confidence.", "The gap depends on the order: in r²SCAN and on the same k-points, another state, with opposed spins and no net moment, has a gap that is 0.06 eV wider.", "The ground state's band edges weren't searched for again with spin–orbit coupling, so its gap with that may be too wide."]}, "run_times": {"this_property": ["HSE06 single point with band energies (44 atoms, 12 k-points, bands at 8 k-points, spin-polarised): 31 min on 32 vCPUs (AMD EPYC).", "r²SCAN single point with independent-particle optics (44 atoms, 72 k-points, 150 empty bands, k·p interpolation between the k-points, spin-polarised): 72 min on 16 vCPUs (AMD EPYC).", "r²SCAN single point with independent-particle optics (44 atoms, 72 k-points, 1 k-point for the optics, 76 empty bands, spin-polarised): 8.4 min on 32 vCPUs (AMD EPYC).", "Together these used 40 vCPU-hours."]}}